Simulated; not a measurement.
{"material": "amorphous Al₀.₆Ti₀.₄O₁.₂₄N₀.₃₁ on GaN", "family": "amorphous insulators on GaN and silicon carbide", "design": {"channel": "GaN", "host": "Al", "guest": "Ti", "share": 0.4, "nitrogen": 0.2}, "what": "band alignment of amorphous Al₀.₆Ti₀.₄O₁.₂₄N₀.₃₁ on GaN(0001)", "method": "The line-up is the mean of 10 stacks in r²SCAN, and the insulator's edges are the median of 6 vibrating cells in dielectric-dependent PBE0. All were quenched with the learned potential PET-MAD. The channel's edges are HSE06's, with spin–orbit coupling. The code is our DFT code, but for the channel's lattice and spin–orbit shift and the permittivity, which are VASP's. The interfaces are abrupt, with no interlayer. A stack has a gap if r²SCAN gives it over 0.3 eV at its one k-point. The others are averaged in, and the barriers are unsound if they are the majority. The optical permittivity is from r²SCAN in VASP.", "check_against_measurements": {"summary": "Barriers for holes were compared with 18 photoemission values from three groups, mostly of simple oxides on GaN. A change of insulator within one group's values was 0.63 eV off, against 1.03 eV for predicting no change, but among the metal oxides alone it was hardly better than predicting no change. Barriers for electrons failed the same check (1.6 eV off, no better than no change), and oxynitrides, the interface's own dipole and the other properties are unchecked.", "properties": {"barrier for holes": {"bar": "missed, with an error in a change of 0.63 eV, where 0.5 was allowed and predicting no change gives 1.03", "least_change_taken_as_resolved": "0.65 eV"}}, "failed": {"barrier for electrons": "an error in a change of 1.63 eV, against a bar of 0.50 and 1.60 for predicting no change"}}, "known_limit": "Against 12 measured cases on GaN and SiC, ten of this method's conduction edges were within about 0.8 eV, as often high as low. MgO's was about 3 eV too low, and that of an oxide of Al and Ti 1.5 eV too high. So a change in the barrier for electrons between insulators was no better than predicting none.", "caveats": ["By our own rule, a cell is partly crystallised if its cations' strongest Bragg peak is over half a perfect crystal's. Glassy ones have 0.15 to 0.4 of it, and some lie between.", "The hybrid's gaps of these glasses can miss those of real films by about 2 eV either way. Silica's is 9.9 eV against a measured 8.9 (Afanas'ev and Stesmans, 2000), and MgO's barriers on GaN are 2.3 eV for holes and 0.1 for electrons, against a measured 1.2 and 2.8 (Supardan and colleagues, 2019)."], "why_null": "On GaN, this method put the conduction edge about 3 eV too low for MgO, and 1.5 eV too high for an oxide of Al and Ti, so it gives no barrier for electrons for insulators like those.", "against_photoemission": "This very pair wasn't compared. In the check's Al₀.₆₄Ti₀.₃₆O₁.₆₈ on GaN, the insulator's conduction edge over the channel's valence edge is 1.55 eV above one group's measured value, and the barrier for holes is 0.66 eV above one group's measured value. Nitrogen moves the valence edge, and this design may miss by another amount.", "percent_of_stacks_with_a_gap": 100.0, "channel_gap_ev": 3.154, "values": {"electron_barrier_ev": null, "hole_barrier_ev": 0.455, "insulator_gap_ev": 4.671, "density_g_cm3": 3.21, "optical_permittivity": 4.078}, "standard_errors_of_sampling": {"electron_barrier_ev": null, "hole_barrier_ev": 0.122, "insulator_gap_ev": 0.075, "density_g_cm3": 0.02, "optical_permittivity": 0.023}, "partly_crystallised_but_counted_with_the_rest": {"stacks": "0 of 10", "cells_of_the_glass": "0 of 6"}, "definitions": "The barrier for holes is the channel's valence edge less the insulator's, and that for electrons is the insulator's conduction edge less the channel's. By our own rule, the glass's valence edge passes over one filled level for every 20 anions, which in oxides usually puts it 0.2 to 0.7 eV under the highest, and with nitrogen can put it further. Its conduction edge passes over up to as many empty levels that are spread over fewer than ten atoms.", "run_times": ["r²SCAN and HSE06 on the channel's crystal in our DFT code (4 atoms): 11 s on 16 vCPUs (Intel Xeon).", "melt, quench and vibrations of the glass with PET-MAD, 6 runs (115 atoms): 2,244 to 2,670 s each on 4 vCPUs (AMD EPYC).", "r²SCAN relaxation of the glass in our DFT code, 6 runs (115 atoms): 169 to 391 s each on 16 vCPUs (AMD EPYC, Intel Xeon).", "levels of the glass in our DFT code, once with HSE06 and twice with dielectric-dependent PBE0, 6 runs (115 atoms): 301 to 462 s each on 16 vCPUs (AMD EPYC, Intel Xeon).", "melt and quench of the insulator on the channel with PET-MAD, 10 runs (303 atoms): 858 to 2,095 s each on 16 vCPUs (AMD EPYC, Intel Xeon).", "r²SCAN relaxation of the stack in our DFT code, 10 runs (393 atoms): 319 to 737 s each on 16 vCPUs (AMD EPYC, Intel Xeon)."]}